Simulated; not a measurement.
{"formula": "SrHgZn2F8", "space_group": "I-4", "property": "band gap", "method": {"name": "HSE06, without phonons or spin–orbit coupling, but for the values that name the coupling", "program": "dft"}, "notes": ["HSE06's band edges were sought on its k-mesh, at points where the ground state's bands lie at or near their edges, and where its own levels pointed to a narrower gap. So a place that symmetry doesn't fix is usually taken from those bands, and is only rough.", "The change that spin–orbit coupling makes to the gap is from HSE06 made self-consistent with it.", "Coordinates of k are in the reciprocal axes of the conventional cell."], "structure": {"cell": {"a": 5.381, "c": 11.344}, "sites": [["Sr", "2a", 0, 0, 0], ["Hg", "2c", 0, 0.5, 0.25], ["Zn", "2b", 0, 0, 0.5], ["Zn", "2d", 0, 0.5, 0.75], ["F", "8g", 0.1678, 0.2528, 0.4103], ["F", "8g", 0.1796, 0.7505, 0.8359]], "relaxed_in": "r²SCAN", "starting_structure": "a calculated one from the Alexandria database"}, "values": {"band_gap_eV": 5.16, "gap_type": "indirect", "valence_top_at": "near k = (0.04, 0.37, 0)", "conduction_bottom_at": "Γ", "least_direct_gap_eV": 5.4, "least_direct_gap_at": "Γ", "band_gap_with_spin_orbit_eV": 4.99, "least_direct_gap_with_spin_orbit_eV": 5.22}, "ground_state": {"method": "r²SCAN", "program": "dft", "energy_above_hull_meV_per_atom": 27, "band_gap_eV": 3.6, "band_gap_with_spin_orbit_eV": 3.44, "magnetic_order": "none"}, "notes_on_the_results": {"on_the_method": {"known_error": "In our tests on ten ionic halides to which it gave 4 to 6 eV, HSE06 was 1.1 to 2.6 eV narrower than the measured band gap."}}, "run_times": {"this_property": ["HSE06 single point with band energies, 2 runs (12 atoms): 13 s (3×3×3 k-mesh, bands at 2 k-points) and 28 s (32 k-points, bands at 4 k-points) on 16 vCPUs (Intel Xeon).", "HSE06+SOC single point with band energies (12 atoms, 3×3×3 k-mesh, bands at 2 k-points): 3.4 min on 16 vCPUs (Intel Xeon).", "Together these used 65 vCPU-minutes."]}}